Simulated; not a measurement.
{"formula": "Mn21Ru2C6", "space_group": "Fm-3m", "property": "magnetic ground state among collinear orders", "method": {"name": "r²SCAN", "program": "dft", "known_error": "On metals of V to Ni other than oxides and halides in our tests, it told rightly whether a magnet has a net moment or is an antiferromagnet in 82 of 96, made strong magnets' net moments 14% too large on average, and gave moments to 13 of 22 that have no magnetic order. Its competing phases and elements may have used any of our builds. Put on one zero, their energies agreed within 0.13 meV per atom in nine of ten, but about one magnetic run in fifty ended in another state."}, "notes": ["The moments are spins alone, and a site's is that within a sphere whose radius is about 0.4 of its atom's shortest bond.", "A label such as Mn1 counts that element's sites, in the structure's order.", "Plain r²SCAN's moments in the antiferromagnetic metals that we tested were about right where the measured ones are large, but 1 to 2 μB too high where those are about 2 μB or less. Plain r²SCAN also gives moments, small or large, to many metals that have no magnetic order.", "r²SCAN's large moments on Mn made several metals' volumes over 5% too large in our tests."], "caution": "Some of these results are doubtful; see the notes after them.", "values": {"magnetic_order": "antiferromagnetic", "kind_of_order_is_decided_in_this_method": true, "net_moment_μB_per_formula_unit": 0.0, "site_moments_μB": {"Mn1": [2.78, -2.78], "Mn2": [2.93, -2.93, 2.79, -2.79], "Mn3": [3.03, -3.03, 2.91, -2.91], "C": [0.13, -0.13, 0.0]}, "list_of_orders": [{"order": "the ground state's order (spins opposed in 2/3 of the Mn3–Mn3 pairs at 2.44 Å, all of the Mn2–Mn2 pairs at 2.53 Å and 2/3 of the Mn1–Mn3 pairs at 2.56 Å)", "energy_meV_per_magnetic_atom": -180}, {"order": "spins opposed in all of the Mn3–Mn3 pairs at 2.44 Å, all of the Mn2–Mn2 pairs at 2.53 Å and half of the Mn1–Mn3 pairs at 2.56 Å", "energy_meV_per_magnetic_atom": -167}, {"order": "spins opposed in all of the Mn3–Mn3 pairs at 2.44 Å, all of the Mn2–Mn2 pairs at 2.53 Å and 3/4 of the Mn1–Mn3 pairs at 2.56 Å", "energy_meV_per_magnetic_atom": -166}, {"order": "parallel spins", "energy_meV_per_magnetic_atom": 0}]}, "structure": {"cell": {"a": 10.891}, "sites": [["Mn", "4a", 0, 0, 0], ["Mn", "32f", 0.3831, 0.3831, 0.3831], ["Mn", "48h", 0, 0.1685, 0.1685], ["Ru", "8c", 0.25, 0.25, 0.25], ["C", "24e", 0.2775, 0, 0]], "relaxed_in": "r²SCAN", "starting_structure": "a calculated one from the Alexandria database"}, "ground_state": {"method": "r²SCAN", "program": "dft", "energy_above_hull_meV_per_atom": 109}, "notes_on_the_results": {"notes": ["By their coarse meshes of k-points, the list's energies can be several meV off.", "Spins are opposed in 2/3 of the Mn3–Mn3 pairs at 2.51 Å and in all of the Mn2–Mn2 pairs at 2.55 Å.", "This is the lowest state found from 99 collinear starts. The list's distances and energies, per Mn, are from rougher runs with fewer k-points, on one structure close to the final one. With the two compared states relaxed and with the full k-points, this state lies 190 meV per Mn below parallel spins. The list leaves out further states, from −161 up.", "By our own fit to the orders' energies, the couplings compete. So a non-collinear order, which this search leaves out, may be lower.", "In its magnetic order, a distortion strains the crystal by up to 0.5% and shifts atoms by up to 0.07 Å, which is averaged out in the structure that is given."]}}